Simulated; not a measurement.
{"title": "Selective deposition: binding and first reactions of BuSH [butanethiol] on bare NiAl(110)", "notation": "A star marks what is bound to the surface.", "series": [{"series": "Selective deposition: BuSH [butanethiol] on each surface", "what_changes": "the surface"}, {"series": "Selective deposition: each inhibitor on bare NiAl(110)", "what_changes": "the inhibitor"}], "method": {"slab": "The slab was cut from the bulk crystal, with 4 atomic layers. The lowest 2 are held at the bulk's places. For this record DFT relaxed all but the 32 held atoms of the slab's 64 (Al₃₂Ni₃₂), in a periodic cell of 11.43 by 9.90 Å at 125° (0.92 nm²) that is 27.5 Å high.", "dft": "Plane-wave PAW DFT, with a cutoff of 510 eV (around which the plane waves fade out), a 3×3 mesh of k-points centred on Γ, Gaussian smearing of 0.2 eV and a dipole correction. Each gas is one molecule in a box, at the same cutoff. Structures were converged on r²SCAN+rVV10's own forces, to 0.03 eV/Å unless a doubt says otherwise, by our optimiser, in which a learned potential only chooses the next point. Each energy is then a single point with a search for lower electronic states, magnetic ones included. The values in optB88-vdW, rev-vdW-DF2 and RPBE are such single points on r²SCAN+rVV10's structures, and not those methods' own minima or saddles. RPBE has no dispersion term, so can put a state that dispersion binds, as it does a large adsorbed molecule, far too high.", "search_for_poses": "Poses of the whole molecule were proposed by the learned potential PET-MAD-S 1.6.0 and another learned potential, from 240 starts and by brief heating. DFT relaxed 6 of the lowest. The bound state is the lowest that stayed whole, of those and of the reactions' own starts, and a lower one may exist.", "search_for_reactions": "The sorts of reaction were chosen by rule, from the molecule's groups and the face's sites. Each was searched with the potential PET-MAD (PET-MAD-S 1.6, learned from r²SCAN without spin), with D3(BJ) added, from many docked starts at a few sites of each kind and from the lowest poses, by climbing from half-made bonds and by driving them. DFT followed the likeliest paths of the likeliest sorts, going by their tops and by how firmly their products are held. A product is its own path's, and a lower one may lie at another site. A saddle has a negative curvature in DFT, and was followed down on both sides. No barrier was searched for between the gas, the bound state and a path's own start. A lower path, or another reaction altogether, may exist.", "warnings": "The optimiser's points go through the program's interface for dynamics, which can warn of a trajectory's energy whenever the search jumps to an unrelated structure. A real change of electronic state at a given structure shows against its single point, and is then listed as a doubt.", "states": "All of these are r²SCAN+rVV10's, unless a key names another method. An atom's number is its place in the cell, and a bonded neighbour is any atom within about 1.3 times the sum of the covalent radii, which at a saddle can be a mere contact. Energies count from the surface before the step, with any arriving gas far away. An imaginary wavenumber is from DFT's curvature along a direction that the optimiser's model gave, so its size is a lower limit. Atoms' moments are Hirshfeld's. Where a molecule has no bound empty level, its LUMO is a state of its box. A d band's centre is taken from 10 eV below the Fermi level to 5 eV above. The dipole is the whole cell's, and is positive where its positive end is on top. Positions are those of the molecule and the atoms that hold it, with the vacuum along +z."}, "known_errors": ["This method's transition states missed our check against measurements: r²SCAN+rVV10 put 18 of 19, mostly of small molecules on silicon and metals, lower against the gas than experiments do, and was off by 0.38 eV on average (76% of their mean size, or 3.7 decades in a rate at 250 °C), and rev-vdW-DF2 by 0.30 eV (59%). A second check judged r²SCAN+rVV10's mean errors by pass marks that we fixed beforehand. Its measurements are mostly of small molecules, and its desorptions mostly of weakly bound ones, near 200 K. The 55 free-energy barriers to desorption from metals were 22% off, mostly too high, which passes, but is no better than guessing one value for all (rev-vdW-DF2 was 30% off, mostly too low, and misses). Without Au and Ag r²SCAN+rVV10's error is 32%, which would miss. The 31 on bare oxides and graphite were 18% off, which passes (rev-vdW-DF2 was 29% off, and misses). The 20 prefactors of desorption were 1.5 decades off, mostly too high, which only just passes, but is no better than guessing one value for all. The 16 free-energy barriers to a first reaction on metals were 26% off, mostly too low, which misses (rev-vdW-DF2 was 26% off, mostly too low, and misses). The 14 free-energy barriers to a layer's decomposition on metals were 51% off, mostly too high, which misses, and is no better than guessing one value for all (rev-vdW-DF2 was 50% off, and misses). The worst was four times too high, in a perfect layer that left its fragments no free site, and 3 more layers gave no value. The 10 chances that a precursor reacts at a collision were 4.2 decades off, too high in 8, which misses, and is no better than guessing one value for all (rev-vdW-DF2 was 4.0 decades off, too high in 8, and misses). About half of those references are our estimates from the dose that saturates a face, whereas the calculation is for its best site. The 12 chances that H₂ or CH₄ reacts at a collision with a metal were 1.6 decades off, too high in 12, which passes (rev-vdW-DF2 was 1.0 decades off, too high in 10, and passes). The 43 full layers' densities were 27% off, which misses. On metals the outcome was right for 42 of 43 molecules that react on heating, and 18 of 27 that leave whole, which misses. Another 5 of its slowest cases hadn't ended. No rate was checked for a precursor of Mo, Ru or Hf, on a native oxide, or for any precursor on a layer.", "In r²SCAN+rVV10, 39 bound states moved by 0.02 eV on average (1% of the binding), and by 0.2 eV at most. The tops of 34 fastest reactions moved by 0.11 eV (11% of the barrier): four were lower by 0.1 to 0.5 eV, and three were higher, the worst by 0.8 and 1.2 eV. Once a slower reaction's top fell by 0.5 eV, which made it the fastest. Both searches share their potentials and their rules for sites, so they can miss the same path.", "Outside the rates, energies are electronic ones, extrapolated to no smearing, with no zero-point, thermal or entropy terms and no spin–orbit coupling. They hold for this slab and coverage, and the slab's size wasn't varied for this case.", "The face is one ideal slab, without steps, defects or impurities other than any that its description names, and it carries one such molecule in each cell.", "These are calculated steps on ideal slabs, and no forecast of whether or where a film grows, even where the methods agree. A rule that we built on such steps called 22 of 50 published cases of selective deposition rightly (44%), where always saying “no selectivity” gets 25."], "binding": {"value": {"quantity": "adsorption energy, which is negative where it binds. With its sign turned it's the barrier to desorption, if none lies in the way of adsorption", "eV": {"r²SCAN+rVV10": -0.97, "optB88-vdW": -0.86, "rev-vdW-DF2": -0.83, "RPBE": 0.14}, "agreement": "The slab's 3 methods with dispersion agree on the sign, and span 0.14 eV, or 14% of r²SCAN+rVV10's value. RPBE, without dispersion, has the opposite sign to r²SCAN+rVV10."}, "relaxed_poses_above_the_lowest_in_r²SCAN+rVV10_eV": "0.00, 0.02, 0.04, 0.08, 0.08, 0.12. These are the relaxations' own energies, before any search for a lower magnetic state.", "held_by": "1 bond between its S and the face's Ni", "shortest_distances_Å": {"its S to the face's Ni": 2.24}, "states": {"the surface alone": {"bonded_neighbours_Å": {"Ni49": "Al47 2.38, Al41 2.38, Al57 2.48, Al63 2.48, Al64 2.48, Al62 2.48", "Al57": "Ni54 2.48, Ni51 2.48, Ni49 2.48, Ni52 2.48, Ni38 2.56, Ni36 2.56, Al59 2.86, Al63 2.86, Al41 2.91, Al44 2.91"}, "bader_charges_e": {"Ni49": -1.81, "Al57": 1.51}, "work_function_eV": 4.87, "d_band_centres_from_the_fermi_level_eV": {"Ni49": -1.75}, "dipole_e_Å": 0.08}, "the free molecule": {"bonded_neighbours_Å": {"S69": "H79 1.34, C68 1.82"}, "bader_charges_e": {"S69": 0.0}, "homo_lumo_gap_eV": {"r²SCAN+rVV10": 5.37}}, "the bound molecule": {"bonded_neighbours_Å": {"Ni49": "S69 2.24, Al64 2.51, Al62 2.51, Al57 2.53, Al63 2.53, Al41 2.54, Al47 2.54", "Al57": "Ni54 2.44, Ni52 2.47, Ni51 2.50, Ni38 2.51, Ni36 2.51, Ni49 2.53, Al59 2.82, Al44 2.86, Al41 2.86, Al63 2.94", "S69": "H79 1.35, C68 1.84, Ni49 2.24"}, "bader_charges_e": {"Ni49": -1.24, "Al57": 1.53, "S69": -0.01, "sum over the atoms from the gas": 0.02}, "work_function_eV": 3.84, "dipole_e_Å": 0.61}}, "vibrations": {"method": "r²SCAN+rVV10, harmonic, with imaginary wavenumbers written as negative", "moving_atoms": "C4H10S", "zero_point_energy_less_the_reactants_eV": 0.03, "wavenumbers_per_cm": [3091, 3077, 3075, 3035, 3016, 3005, 2995, 2984, 2922, 2590, 1498, 1489, 1482, 1466, 1455, 1399, 1376, 1331, 1318, 1297, 1232, 1217, 1129, 1073, 1063, 1033, 920, 917, 837, 783, 730, 688, 561, 388, 320, 255, 223, 184, 155, 135, 104, 64, 61, 39, 8]}, "positions_Å": "Al41 4.26 4.04 10.08; Al47 1.45 4.04 10.09; Ni49 2.87 4.02 12.20; Al57 4.33 6.09 12.08; Al62 1.39 2.00 12.05; Al63 1.39 6.08 12.08; Al64 4.32 1.99 12.06; C65 -1.87 3.18 16.12; C66 -0.48 2.56 15.98; C67 0.54 3.58 15.47; C68 1.93 2.97 15.35; S69 3.05 4.10 14.43; H70 -2.21 3.57 15.16; H71 -2.59 2.44 16.46; H72 -1.86 4.00 16.83; H73 -0.51 1.72 15.29; H74 -0.15 2.16 16.95; H75 0.21 3.93 14.48; H76 0.58 4.46 16.12; H77 1.90 2.01 14.83; H78 2.39 2.82 16.33; H79 4.20 3.47 14.74"}, "reactions": [{"sort": "scission of its S–H bond", "equation": "BuSH → SBu* + H*, by S–H scission", "reacting_bonds": {"where_the_path's_search_began": "with the molecule's H brought to a Ni atom bonded to six Al and four Ni, and its S to an Al atom bonded to six Ni", "bonds_to_break": ["S69–H79"], "pairs_that_the_search_drew_together": ["H79–Ni53", "S69–Al59"]}, "outcome": "One saddle was found on the path. The product has a lower form, which a learned potential found and DFT relaxed, and the way to it wasn't calculated. The reaction energy is that form's.", "doubts": ["Some of these results are doubtful; see the notes after them."], "values": [{"quantity": "barrier, from the bound molecule to the highest saddle", "eV": {"r²SCAN+rVV10": 0.25, "optB88-vdW": 0.27, "rev-vdW-DF2": 0.24, "RPBE": 0.29}, "agreement": "The slab's 3 methods with dispersion span 0.03 eV, or 12% of r²SCAN+rVV10's value."}, {"quantity": "energy of the highest saddle, from the reactants apart", "eV": {"r²SCAN+rVV10": -0.72, "optB88-vdW": -0.59, "rev-vdW-DF2": -0.58, "RPBE": 0.42}, "agreement": "The slab's 3 methods with dispersion agree on the sign, and span 0.14 eV, or 19% of r²SCAN+rVV10's value. RPBE, without dispersion, has the opposite sign to r²SCAN+rVV10."}, {"quantity": "reaction energy with all the products on the surface, from the reactants apart", "eV": {"r²SCAN+rVV10": -2.02, "optB88-vdW": -1.54, "rev-vdW-DF2": -1.62, "RPBE": -0.61}, "agreement": "The slab's 3 methods with dispersion agree on the sign, and span 0.48 eV, or 24% of r²SCAN+rVV10's value. RPBE, without dispersion, has the same sign as r²SCAN+rVV10."}], "states": [{"state": "the path's start", "is": "a minimum", "energy_eV": -0.85, "lengths_Å": {"S69–H79": 1.35, "H79–Ni53": 3.06, "S69–Al59": 2.58}, "bonded_neighbours_Å": {"Ni53": "Al45 2.37, Al43 2.38, Al60 2.47, Al61 2.48, Al58 2.49, Al59 2.51, Ni40 2.77", "Al59": "Ni56 2.50, Ni54 2.50, Ni51 2.51, Ni53 2.51, Ni40 2.64, Ni38 2.64, S69 2.58, Al61 2.87, Al57 2.88, Al46 3.01, Al43 3.01", "S69": "H79 1.35, C68 1.83, Al59 2.58", "H79": "S69 1.35"}, "bader_charges_e": {"Ni53": -1.83, "Al59": 1.71, "S69": -0.16, "H79": 0.01, "sum over the atoms from the gas": -0.08}, "work_function_eV": 3.88, "dipole_e_Å": 0.58}, {"state": "the saddle", "is": "a saddle", "energy_eV": -0.72, "lengths_Å": {"S69–H79": 1.51, "H79–Ni53": 1.66, "S69–Al59": 2.5}, "imaginary_wavenumber_per_cm": 43, "bonded_neighbours_Å": {"Ni53": "H79 1.66, Al45 2.45, Al43 2.48, Al60 2.49, Al61 2.50, Al59 2.52, Al58 2.55, S69 2.53", "Al59": "Ni54 2.45, Ni56 2.47, Ni53 2.52, Ni40 2.55, Ni38 2.56, Ni51 2.56, S69 2.50, Al57 2.84, Al46 2.90, Al43 2.95, Al61 2.96", "S69": "H79 1.51, C68 1.84, Al59 2.50, Ni53 2.53", "H79": "S69 1.51, Ni53 1.66"}, "bader_charges_e": {"Ni53": -1.44, "Al59": 1.75, "S69": -0.34, "H79": 0.02, "sum over the atoms from the gas": -0.28}, "work_function_eV": 3.97, "dipole_e_Å": 0.54}, {"state": "the path's end", "is": "a minimum", "energy_eV": -1.76, "lengths_Å": {"S69–H79": 2.95, "H79–Ni53": 1.69, "S69–Al59": 2.33}, "bonded_neighbours_Å": {"Ni53": "H79 1.69, S69 2.28, Al60 2.47, Al45 2.49, Al58 2.53, Al43 2.54, Al61 2.55, Al59 2.62, Ni55 2.75", "Al59": "S69 2.33, Ni54 2.43, Ni56 2.46, Ni38 2.54, Ni40 2.55, Ni53 2.62, Ni51 2.62, Al57 2.88, Al46 2.91, Al61 2.92, Al43 2.93", "S69": "C68 1.86, Ni53 2.28, Al59 2.33", "H79": "Ni55 1.65, Ni53 1.69, Al60 1.94"}, "bader_charges_e": {"Ni53": -1.0, "Al59": 1.84, "S69": -0.7, "H79": -0.46, "sum over the atoms from the gas": -1.12}, "work_function_eV": 4.23, "dipole_e_Å": 0.41, "other_bonds_since_the_reactants": "Ni53–S69, Ni55–H79 and Al60–H79 formed"}, {"state": "the settled product", "bonded_neighbours_Å": {"Ni53": "H79 1.64, S69 2.22, Al45 2.37, Al60 2.41, Al61 2.44, Al43 2.64, Al58 2.67, Al59 2.71, Ni55 2.58", "Al59": "Ni54 2.41, Ni56 2.43, Ni40 2.49, Ni38 2.50, Ni51 2.67, Ni53 2.71, S69 2.41, Al43 2.86, Al46 2.87, Al57 2.93, Al61 2.93", "S69": "C68 1.85, Ni51 2.19, Ni53 2.22, Al59 2.41, Al58 2.47", "H79": "Ni53 1.64, Ni55 1.67, Al61 1.98"}, "bader_charges_e": {"Ni53": -1.05, "Al59": 1.76, "S69": -0.92, "H79": -0.44}, "work_function_eV": 3.76, "dipole_e_Å": 0.65}], "positions_Å": {"the saddle": "Ni53 -2.82 4.10 12.09; Al59 -4.32 6.12 12.17; C65 -1.89 9.49 16.29; C66 -1.56 8.03 16.05; C67 -2.74 7.27 15.47; C68 -2.40 5.81 15.22; S69 -3.74 4.94 14.29; H70 -2.21 9.98 15.36; H71 -2.71 9.60 17.01; H72 -1.03 10.04 16.67; H73 -1.23 7.56 16.98; H74 -0.72 7.95 15.34; H75 -3.61 7.34 16.13; H76 -3.03 7.74 14.52; H77 -2.27 5.25 16.14; H78 -1.48 5.71 14.63; H79 -2.90 3.82 13.73", "the settled product": "Ni51 -5.97 4.03 12.00; Ni53 -2.54 4.02 12.08; Ni55 0.04 4.04 11.99; Al58 -4.28 2.00 12.10; Al59 -4.29 6.10 12.10; Al61 -1.36 6.16 12.09; C65 -7.09 5.82 17.57; C66 -5.83 5.05 17.18; C67 -5.67 4.96 15.66; C68 -4.43 4.19 15.26; S69 -4.31 4.08 13.42; H70 -7.05 6.84 17.17; H71 -7.98 5.35 17.16; H72 -7.20 5.89 18.65; H73 -5.88 4.04 17.60; H74 -4.95 5.53 17.61; H75 -6.55 4.49 15.22; H76 -5.62 5.97 15.24; H77 -4.45 3.16 15.62; H78 -3.51 4.67 15.59; H79 -1.23 4.40 13.00"}, "notes_on_the_results": {"doubts": ["Its top has no imaginary vibration among the atoms that were moved, so it's very flat, or needs more of the face to move."]}}, {"sort": "scission of its C–S bond", "equation": "BuSH → SH* + C₄H₉*", "reacting_bonds": {"where_the_path's_search_began": "over one Ni atom", "bonds_to_break": ["C68–S69"], "pairs_that_the_search_drew_together": ["C68–Ni49", "S69–Ni49"]}, "outcome": "One saddle was found on the path. The product has a lower form, which a learned potential found and DFT relaxed, and the way to it wasn't calculated. The reaction energy is that form's.", "values": [{"quantity": "barrier, from the bound molecule to the highest saddle", "eV": {"r²SCAN+rVV10": 0.97, "optB88-vdW": 1.06, "rev-vdW-DF2": 1.06, "RPBE": 1.03}, "agreement": "The slab's 3 methods with dispersion span 0.09 eV, or 9% of r²SCAN+rVV10's value."}, {"quantity": "energy of the highest saddle, from the reactants apart", "eV": {"r²SCAN+rVV10": 0.0, "optB88-vdW": 0.21, "rev-vdW-DF2": 0.23, "RPBE": 1.17}, "agreement": "The slab's 3 methods with dispersion span 0.23 eV."}, {"quantity": "reaction energy with all the products on the surface, from the reactants apart", "eV": {"r²SCAN+rVV10": -1.29, "optB88-vdW": -0.92, "rev-vdW-DF2": -0.98, "RPBE": 0.17}, "agreement": "The slab's 3 methods with dispersion agree on the sign, and span 0.37 eV, or 29% of r²SCAN+rVV10's value. RPBE, without dispersion, has the opposite sign to r²SCAN+rVV10."}], "notes": ["Where two minima follow each other on the path, the saddle between them wasn't located. They can differ in conformation or in bonding."], "states": [{"state": "the saddle", "is": "a saddle", "energy_eV": 0.0, "lengths_Å": {"C68–S69": 2.66, "C68–Ni49": 4.01, "S69–Ni49": 2.24}, "imaginary_wavenumber_per_cm": 131, "bonded_neighbours_Å": {"Ni49": "S69 2.24, Al47 2.45, Al41 2.47, Al64 2.50, Al57 2.52, Al62 2.53, Al63 2.55, Ni55 2.76", "C68": "H78 1.08, H77 1.08, C67 1.48", "S69": "H79 1.37, Ni49 2.24, Ni55 2.28, Al63 2.61"}, "bader_charges_e": {"Ni49": -1.32, "C68": -0.06, "S69": -0.49, "sum over the atoms from the gas": -0.46}, "moments_muB": {"cell": 0.67, "Ni49": -0.02, "C68": 0.52, "S69": 0.01}, "work_function_eV": 4.08, "dipole_e_Å": 0.48, "other_bonds_since_the_reactants": "Ni55–S69 and Al63–S69 formed"}, {"state": "the settled product", "bonded_neighbours_Å": {"Ni49": "S69 2.23, Al47 2.37, Al62 2.41, Al41 2.44, Al64 2.46, Al63 2.65, Al57 2.67, Ni33 2.69", "C68": "H78 1.09, H77 1.12, C67 1.53, Ni51 2.09, Al57 2.32", "S69": "H79 1.51, Ni49 2.23, Ni55 2.43, Al63 2.33"}, "bader_charges_e": {"Ni49": -1.37, "C68": -0.44, "S69": -0.77}, "work_function_eV": 4.24, "dipole_e_Å": 0.4}]}], "other_sorts_that_were_searched": [{"sort": "scission of one of its C–H bonds", "equation": "BuSH → C₄H₉S* + H*, by C–H scission", "outcome": "The potential ranked it behind those above, so DFT didn't follow it."}], "rates": {"about": "Rates are by transition-state theory, from each named method's energies on r²SCAN+rVV10's structures, with a value for each temperature. The spread is the range of the methods' logarithms. rev-vdW-DF2 and optB88-vdW are close kin, so their agreement shows little. Gases are ideal, with their translation, rigid rotation, symmetry number and spin. Calculated vibrations are r²SCAN+rVV10's harmonic ones, of the whole molecule and of the surface's light atoms that it engages. A small imaginary one counts as real, and any under 50 cm⁻¹ is raised to that. Estimated vibrations come from a rule of ours, which turns a gas's rigid motions into soft vibrations and is fitted to calculated ones, so their prefactors are only typical ones. On 919 calculated states, most of them outside that fit, it misses the free energy's thermal part by 12% on average (about 13-fold in a rate at 280 °C), and by far more with bulky ligands, so it's shifted to match a like calculated state where there is one. Every site is taken to cover 0.2 nm², to match the calculated one, to ignore its neighbours and to trap each molecule that strikes it while it's empty. Desorption follows from that by detailed balance. “At once” marks a constant over kT/h, about 10¹³ s⁻¹, where this theory fails and no spread is given. A reaction's rate is how fast an unreacted site is converted for good, if that were its only reaction. A product can fall back until its by-product leaves, or until a further step uses it up, which is assumed to take a second. Only the time that a site spends unreacted is counted, so a rate can exceed that step's. An H atom that splits off an arriving molecule on a metal is assumed not to return. The rate includes the wait for a molecule, so it can't exceed the collisions, and methods that all reach that limit may still differ on the barrier. Tunnelling, other conformers and a weakly bound molecule's free gliding are left out, so the spread isn't the whole error. These are single steps on an ideal face, and not rates of growth.", "celsius": [150, 250, 350, 450], "gas_pressure_Pa": 10, "log10_collisions_with_a_site_per_second": [4.4, 4.4, 4.3, 4.3], "the_whole_molecule": {"vibrations": "calculated", "entropy_of_adsorption_J_per_mol_K_at_250_C_and_1_bar": -182, "desorption": {"log10_prefactor_per_second_at_250_C": 17.7, "arrhenius_activation_energy_eV_at_250_C": {"r²SCAN+rVV10": 0.87, "rev-vdW-DF2": 0.73, "optB88-vdW": 0.76}, "log10_rate_constant_per_second": {"r²SCAN+rVV10": [7.3, 9.3, 10.6, 11.5], "rev-vdW-DF2": [8.9, 10.6, 11.7, 12.5], "optB88-vdW": [8.6, 10.3, 11.5, 12.3], "spread": [1.6, 1.3, 1.1, 1.0]}}, "log10_share_of_sites_taken_if_it_did_not_react": {"r²SCAN+rVV10": [-2.8, -4.9, -6.3, -7.2], "rev-vdW-DF2": [-4.5, -6.2, -7.4, -8.2], "optB88-vdW": [-4.1, -6.0, -7.2, -8.0], "spread": [1.7, 1.3, 1.1, 1.0]}}, "reactions": [{"equation": "BuSH → SBu* + H*, by S–H scission", "note": "By r²SCAN+rVV10 at 350 °C its H could return within a second, so its rate holds only if that H is carried off.", "vibrations": "calculated and estimated", "over_its_transition_state_from_the_bound_molecule": {"log10_prefactor_per_second_at_250_C": 12.9, "arrhenius_activation_energy_eV_at_250_C": {"r²SCAN+rVV10": 0.23, "rev-vdW-DF2": 0.22, "optB88-vdW": 0.25}, "log10_rate_constant_per_second": {"r²SCAN+rVV10": [10.2, 10.7, 11.1, 11.3], "rev-vdW-DF2": [10.3, 10.8, 11.1, 11.4], "optB88-vdW": [10.0, 10.5, 10.9, 11.2], "spread": [0.3, 0.3, 0.2, 0.2]}}, "log10_reverse_rate_constant_per_second": {"r²SCAN+rVV10": [-2.8, 0.3, 2.3, 3.8], "rev-vdW-DF2": [0.4, 2.8, 4.5, 5.7], "optB88-vdW": [1.4, 3.7, 5.2, 6.3], "spread": [4.2, 3.4, 2.9, 2.5]}, "log10_chance_that_a_colliding_molecule_reacts_before_it_leaves": {"r²SCAN+rVV10": [0.0, 0.0, -0.1, -0.4], "rev-vdW-DF2": [0.0, -0.2, -0.7, -1.2], "optB88-vdW": [0.0, -0.2, -0.7, -1.1], "spread": [0.0, 0.2, 0.6, 0.8]}, "log10_rate_per_site_per_second_if_it_were_the_only_reaction": {"r²SCAN+rVV10": [4.4, 4.4, 4.2, 3.9], "rev-vdW-DF2": [4.4, 4.1, 3.6, 3.1], "optB88-vdW": [4.4, 4.2, 3.7, 3.2], "spread": [0.0, 0.3, 0.6, 0.8]}}, {"equation": "BuSH → SH* + C₄H₉*", "note": "By r²SCAN+rVV10 at 350 °C its product mostly falls back, so its rate rests on the assumed further step, and would be higher if that is quicker, as when its parts move apart on the metal or one of them desorbs.", "vibrations": "calculated and estimated", "over_its_transition_state_from_the_bound_molecule": {"log10_prefactor_per_second_at_250_C": 12.9, "log10_rate_constant_per_second": {"r²SCAN+rVV10": [1.0, 3.3, 4.8, 6.0], "rev-vdW-DF2": [-0.1, 2.4, 4.1, 5.3], "optB88-vdW": [-0.1, 2.4, 4.1, 5.3], "spread": [1.1, 0.9, 0.7, 0.7]}}, "log10_rate_per_site_per_second_if_it_were_the_only_reaction": {"r²SCAN+rVV10": [-1.8, -1.8, -3.4, -4.8], "rev-vdW-DF2": [-4.6, -4.6, -6.0, -7.0], "optB88-vdW": [-4.3, -5.1, -6.4, -7.4], "spread": [2.8, 3.3, 3.0, 2.6]}}]}, "run_times": ["placing of the adsorbate's starts, by geometry alone: 3 s on 4 vCPUs (AMD EPYC).", "relaxations with a learned potential, and not DFT, 2 runs (79 atoms): 1 to 40 s each on one shared H100.", "anneals by molecular dynamics, and relaxations with a learned potential, and not DFT, 3 runs (79 atoms): 28 to 73 s each on one shared H100.", "search for poses with the learned potential PET-MAD-S 1.6.0 and D3 (79 atoms): 667 s on 16 vCPUs (Intel Xeon).", "r²SCAN+rVV10 relaxation, with the learned potential PET-MAD choosing the steps, 9 runs (64 to 79 atoms): 59 to 598 s each on 16 vCPUs (AMD EPYC, Intel Xeon).", "r²SCAN+rVV10 single point, with a search for lower electronic states, 14 runs (64 to 79 atoms): 336 to 2,016 s each on 16 vCPUs (AMD EPYC, Intel Xeon).", "r²SCAN+rVV10 relaxation of a molecule in the DFT code, with the learned potential PET-MAD choosing the steps (15 atoms): 24 s on 8 vCPUs (AMD EPYC).", "r²SCAN+rVV10 single point of a molecule in the DFT code, with a search for lower electronic states (15 atoms): 36 s on 8 vCPUs (AMD EPYC).", "search for the step's paths with the learned potential PET-MAD and D3(BJ), 3 runs (79 atoms): 1,966 to 4,532 s each on 16 vCPUs (AMD EPYC, Intel Xeon).", "r²SCAN+rVV10 search for saddles and their ends in the DFT code, with the learned potential PET-MAD choosing the steps, 3 runs (79 atoms): 1,457 to 12,135 s each on 32 vCPUs (AMD EPYC, Intel Xeon).", "rev-vdW-DF2 single point, with a search for lower electronic states, 4 runs (64 to 79 atoms): 198 to 1,222 s each on 16 vCPUs (AMD EPYC, Intel Xeon).", "optB88-vdW single point, with a search for lower electronic states, 4 runs (64 to 79 atoms): 161 to 569 s each on 16 vCPUs (AMD EPYC, Intel Xeon).", "RPBE single point, with a search for lower electronic states, 4 runs (64 to 79 atoms): 152 to 353 s each on 16 vCPUs (AMD EPYC, Intel Xeon).", "rev-vdW-DF2 single point of a molecule in the DFT code, with a search for lower electronic states (15 atoms): 18 s on 8 vCPUs (AMD EPYC).", "optB88-vdW single point of a molecule in the DFT code, with a search for lower electronic states (15 atoms): 19 s on 8 vCPUs (AMD EPYC).", "RPBE single point of a molecule in the DFT code, with a search for lower electronic states (15 atoms): 11 s on 8 vCPUs (AMD EPYC).", "rev-vdW-DF2 single points on 3 structures in the DFT code, with a search for lower electronic states, 2 runs (79 atoms): 991 to 2,145 s each on 16 vCPUs (Intel Xeon).", "optB88-vdW single points on 3 structures in the DFT code, with a search for lower electronic states, 2 runs (79 atoms): 956 to 1,388 s each on 16 vCPUs (AMD EPYC, Intel Xeon).", "RPBE single points on 3 structures in the DFT code, with a search for lower electronic states, 2 runs (79 atoms): 698 to 1,808 s each on 16 vCPUs (AMD EPYC, Intel Xeon).", "r²SCAN+rVV10 force constants by finite differences in the DFT code, 6 runs (79 atoms): 925 to 1,700 s each on 16 vCPUs (AMD EPYC).", "r²SCAN+rVV10 force constants by finite differences in the DFT code (15 atoms): 335 s on 8 vCPUs (AMD EPYC)."]}